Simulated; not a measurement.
{"fragment": "Al(CH3)3", "formula": "AlC3H9", "covered_by": "N(CH3)2*, 5 in the cell, or 4.3 a nm²", "face": "Al₃Sc(111)", "about": "Part of a network of reactions for the thermal atomic layer deposition of Al3Sc on itself. The slab was cut from the crystal at rev-vdW-DF2's lattice (a = 4.094 Å), and is 7.3 Å thick, with its lowest 50% of atoms held and Al and Sc outermost. In rev-vdW-DF2 it had the lowest surface energy of 9 endings of 5 low-index faces that aren't polar, each in its smallest cell, at chemical potentials midway between those of the film's equilibria with its two neighbouring solids. In rev-vdW-DF2's tests of this slab with Cl, CO and an adatom, a finer k-mesh than the energies' moved an energy of adsorption by up to 0.03 eV (2.3%), a wider cell (where the site was the same) by 0.04 eV (2.8%), and more held layers by 0.11 eV (7.6%), where the percentages are of those energies' mean size.", "method": "Plane-wave PAW DFT in our DFT code. rev-vdW-DF2 made the structures and vibrations, from starts that learned potentials proposed, and r²SCAN+rVV10, optB88-vdW and RPBE are single points on those structures. optB88-vdW is close kin to rev-vdW-DF2, so their agreement shows little. RPBE has no dispersion, so it binds large fragments too weakly, to the slab and to each other. A star marks what is adsorbed. Energies are electronic, with no zero-point energy unless they say so. PET-MAD ran with D3 dispersion. The slab is Al48Sc16, with its lowest 32 atoms held, in a cell of 1.16 nm² by 27.5 Å, with a dipole correction. Its k-mesh is 2×2 shifted for structures and 3×3 shifted for energies, which are extrapolated from a Gaussian smearing of 0.2 eV. Each energy had a search for lower electronic states. rev-vdW-DF2's also tested for a magnet, and the other methods have spin only where it found one. In a bond or a structure the slab's atoms are marked (s) and the layer's (l), and z is from the slab's highest atom under the layer alone. Atoms count as bonded within 1.22 times the sum of their covalent radii plus 0.1 Å, and hollows of different stacking aren't told apart. Wavenumbers are with the slab held still, so by the reduced mass the stretch of a bond to one of its atoms is too low, by up to about half where that atom is much the lighter. The layer is held still too, so the stretch of a heavy atom's bond to one of its light atoms can be several times too low. The layer's copies are spectators, and whatever the equation names is added to them. Every structure has that same count, which stay whole on the slab but are arranged anew, and its energy is taken against the layer alone, as its own search arranged it, which needn't be the lowest way. What is added can squeeze the spectators into the rest of a small cell, which can cost more than on a wide face at this coverage. Only a metal atom that is added, bare or in a complex, may bond to spectators, and not if one of its ligands is their like. Any other bond to one counts as another species, and so as another step. Whether such a layer would form, or last at a process's temperature, isn't tested here.", "the_layer_alone_in_rev-vdW-DF2": {"copies_by_their_bonds": {"N to 1 Al and 1 Sc": 4, "N to 1 Sc": 1}}, "known_errors": ["Against 9 binding energies of H, O and small molecules on Ru, Rh and Ir, derived from measurements, the mean absolute error was 0.33 eV (29% of the mean size) in rev-vdW-DF2, 0.49 (43%) in r²SCAN+rVV10, 0.33 (29%) in optB88-vdW and 0.29 (25%) in RPBE. In rev-vdW-DF2, all of them were too strong. RPBE's error is mostly that of NH₃ and two alkanes, which it binds too weakly or not at all. In rev-vdW-DF2, 7 differences between them of over 0.2 eV (0.61 on average) were 25% off, and 100% had the right sign. So rev-vdW-DF2 missed our pass mark (0.2 eV and 25%, with differences under 50% off and 85% right in sign). Trends between faces are barely tested. No measured case had a halogen, a precursor or a large ligand, or was on Mo or a compound.", "In all 26 whole reactions that were checked against tabulated enthalpies (of metal halides, carbonyls and RuO₄), all four methods put the way from the gaseous precursor to the film too far uphill, by a mean 1.6 to 1.9 eV a molecule (47% to 57% of the mean size). Their spread doesn't show this error, and how it's shared among the steps is unknown.", "That check is of clean faces. Among spectators only two values were checked, water's binding among O on Ru and CO's barrier to burning among O on Rh (with 0.44 of a layer, against the measured 0.5), and the mean absolute error was 0.18 eV (20% of the mean size) in rev-vdW-DF2, 0.33 (37%) in r²SCAN+rVV10, 0.18 (21%) in optB88-vdW and 0.27 (30%) in RPBE. These are too few for a pass.", "A lower arrangement may exist. A fragment that is no step's reactant has seldom had such a start.", "Of 161 random states and tops on covered faces, a search twice as long from another seed found one lower by over 0.1 eV for 29 (18%), by 1.12 eV at most, and only a higher one for 25. It found one for 1 of the 2 that had none.", "In 14 random cases with no spin in the narrower cells, VASP's r²SCAN+rVV10 gave the saddles' heights over their two ends within 0.008 eV of this program's on average (1.0% of their mean size), and 0.04 eV at worst."], "search": "The learned potential PET-MAD relaxed 56 starts, and then 48 changes to the lowest. The starts brought the free molecule down onto the layer or into a hole in it, or took its poses from the clean face, so a lower form may lie behind a barrier. Another learned potential relaxed the lowest again. DFT relaxed 5 of the proposed structures.", "reaction": "Al(CH3)3(g) → Al(CH3)3*", "its_energy_eV": {"covered": {"rev-vdW-DF2": -0.87, "r²SCAN+rVV10": -0.92, "optB88-vdW": -1.06, "RPBE": 0.44, "range": "1.50 eV, 182% of their mean size (0.19 eV without RPBE)", "signs": "differ, but only by RPBE's"}, "clean": {"rev-vdW-DF2": -1.07, "r²SCAN+rVV10": -1.15, "optB88-vdW": -1.11, "RPBE": -0.2}}, "rise_from_the_clean_face_eV": {"rev-vdW-DF2": 0.2, "r²SCAN+rVV10": 0.23, "optB88-vdW": 0.05, "RPBE": 0.64, "range": "0.59 eV, 211% of their mean size (0.18 eV without RPBE)", "signs": "agree"}, "in_rev-vdW-DF2": {"bonded": "C to 1 Sc; H to 1 Sc (×2); Al to a spectator's N", "bonded_on_the_clean_face": "Al to 2 Al and 1 Sc; C to 1 Sc; H to 1 Sc", "bonds_to_the_slab_Å": {"C10–Sc(s)": [2.7], "H12–Sc(s)": [2.29], "H13–Sc(s)": [2.29]}, "own_bonds_Å": {"Al1–C2": 2.0, "Al1–C6": 1.99, "Al1–C10": 2.01}, "bader_charge_e": -0.04, "bader_charges_e": {"Al1": 2.32, "C2": -0.66, "C6": -0.67, "C10": -0.68}, "work_function_eV": {"the_layer_alone": 3.33, "with_it": 4.03}, "wavenumbers_cm-1": "87 96 102 128 148 164 173 179 199 207 264 329 519 545 550 582 605 631 674 694 791 1013 1174 1180 1358 1400 1406 1411 1411 1428 2787 2872 2912 2913 2966 2968 2996 3007 3018", "to_the_nearest_spectators_Å": ["Al1–N(l) 2.04", "H11–H(l) 2.04", "H7–H(l) 2.18"], "structure_Å": "Al1 0.00 0.00 3.73; C2 -1.38 -0.76 4.96; H3 -1.84 0.09 5.50; H4 -0.95 -1.41 5.73; H5 -2.21 -1.31 4.49; C6 1.43 0.91 4.78; H7 2.27 1.33 4.22; H8 1.86 0.25 5.56; H9 0.96 1.75 5.33; C10 -0.83 1.19 2.34; H11 -1.44 2.01 2.74; H12 0.00 1.62 1.74; H13 -1.51 0.54 1.73; Sc(s) -0.74 1.09 -0.36; N(l) 0.81 -1.50 2.60; H(l) -1.51 4.04 2.96; H(l) 2.05 2.99 2.82"}, "notes": ["Al(CH3)3* is bound differently on the clean face (Al to 2 Al and 1 Sc; C to 1 Sc; H to 1 Sc), so the two faces' values are of unlike states."], "notes_on_the_results": {"doubts": ["Al(CH3)3*, with the layer, moves an atom of the slab by about 0.87 Å, so it doesn't simply lie on the face as that was cut."]}, "run_times": ["a search for a fragment's layers with the learned potential PET-MAD (172 atoms): 4,775 s on 16 vCPUs (AMD EPYC).", "anneals by molecular dynamics, and relaxations with a learned potential, and not DFT (109 atoms): 135 s on one shared H100.", "relaxations with a learned potential, and not DFT, 2 runs (109 to 122 atoms): 2 s each on one shared H100.", "rev-vdW-DF2 relaxation of a slab in our DFT code, 10 runs (109 to 122 atoms): 70 to 710 s each on 16 vCPUs (AMD EPYC, Intel Xeon).", "rev-vdW-DF2 single point on a slab in our DFT code, with a search for lower electronic states, 4 runs (109 to 122 atoms): 30 to 265 s each on 16 vCPUs (AMD EPYC, Intel Xeon).", "a search for a fragment's poses with the learned potential PET-MAD (77 atoms): 816 s on 16 vCPUs (AMD EPYC).", "a search for a fragment's poses among spectators with the learned potential PET-MAD (122 atoms): 668 s on 16 vCPUs (AMD EPYC).", "r²SCAN+rVV10 single point on a slab in our DFT code, with a search for lower electronic states, 2 runs (109 to 122 atoms): 102 to 355 s each on 16 vCPUs (AMD EPYC, Intel Xeon).", "optB88-vdW single point on a slab in our DFT code, with a search for lower electronic states, 2 runs (109 to 122 atoms): 41 to 120 s each on 16 vCPUs (AMD EPYC, Intel Xeon).", "RPBE single point on a slab in our DFT code, with a search for lower electronic states, 2 runs (109 to 122 atoms): 24 to 30 s each on 16 vCPUs (AMD EPYC).", "rev-vdW-DF2 force constants of an adsorbate by finite differences in our DFT code, 3 runs (122 atoms): 295 to 662 s each on 16 vCPUs (AMD EPYC, Intel Xeon)."]}